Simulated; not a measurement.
{"step": "CH2CHCH2* → CH2CH* + CH2*", "face": "δ-Ni₂Si(100)", "about": "Part of a network of reactions for the thermal atomic layer deposition of Ni2Si on itself. The slab was cut from the crystal at rev-vdW-DF2's lattice (a = 5.016, b = 3.715, c = 7.040 Å), and is 6.9 Å thick, with its lowest 44% of atoms held and Ni outermost. In rev-vdW-DF2 it had the lowest surface energy, by only 1 to 3%, of 57 endings of 9 low-index faces that aren't polar, each in its smallest cell, at chemical potentials midway between those of the film's equilibria with its two neighbouring solids. In rev-vdW-DF2's tests of this slab with Cl, CO and an adatom, a finer k-mesh than the energies' moved an energy of adsorption by up to 0.007 eV (0.5%), a wider cell (where the site was the same) by 0.009 eV (0.7%), and more held layers by 0.07 eV (5.0%), where the percentages are of those energies' mean size. The film is taken to be this form of the crystal, though it may grow in another, or be amorphous.", "method": "Plane-wave PAW DFT in our DFT code. rev-vdW-DF2 made the structures and vibrations, from starts that learned potentials proposed, and r²SCAN+rVV10, optB88-vdW and RPBE are single points on those structures. optB88-vdW is close kin to rev-vdW-DF2, so their agreement shows little, and RPBE has no dispersion, so it binds large fragments too weakly. A star marks what is adsorbed. Each fragment is alone in its cell on a clean face, where a film that grows is crowded and rough. Energies are electronic, with no zero-point energy unless they say so. The slab is Ni48Si24, with its lowest 32 atoms held, in a cell of 1.05 nm² by 22.5 Å, with a dipole correction. Its k-mesh is 2×2 shifted for structures and 3×3 for energies, which are extrapolated from a Gaussian smearing of 0.2 eV. Each energy had a search for lower electronic states. rev-vdW-DF2's also tested for a magnet, and the other methods have spin only where it found one. Wavenumbers are with the slab held still, so by the reduced mass the stretch of a bond to one of its atoms is too low, by up to about half where that atom is much the lighter. Reactants and products are each at their lowest found, and apart, from runs that aren't among those timed here. Atoms count as bonded within 1.22 times the sum of their covalent radii plus 0.1 Å, and hollows of different stacking aren't told apart.", "search": "The learned potential PET-MAD began 18 scans and 40 guesses with the bonds half made, and refined the lowest, which it also tried at 24 other places. Another learned potential climbed from 32 copies of the lowest tops. DFT tried 2 of the lowest paths, and a lower one may exist. Moves between sites and conformers are taken to be faster than the step. One calculator jumped between all these structures, which is the likely cause of any warning on its trajectory's energy.", "known_errors": ["Against 15 barriers of small molecules on Ru, Rh, Ir and NiAl, derived from measurements (three are those of functionals that match molecular beams, one of them RPBE), the mean absolute error was 0.41 eV (46% of the mean size) in rev-vdW-DF2, 0.50 (55%) in r²SCAN+rVV10, 0.35 (39%) in optB88-vdW and 0.16 (18%) in RPBE. On average rev-vdW-DF2 put the 7 from the gas 0.56 eV (77%) too low, the 5 splittings on the surface 0.29 eV (31%) too low and the 3 recombinations 0.28 eV (22%) too high. In rev-vdW-DF2, 29 differences between them of over 0.2 eV (0.87 on average) were 58% off, and 86% had the right sign. So rev-vdW-DF2 missed our pass mark (0.2 eV and 25%, with differences under 50% off and 85% right in sign). RPBE met it. Trends between faces are barely tested. No measured case had a halogen, a precursor or a large ligand, or was on Mo or a silicide.", "A random 162 steps were searched again on PET-MAD alone, about three times as hard and from another seed. In rev-vdW-DF2 its top was over 0.1 eV lower (about 14% of a typical barrier) in 24, and that much higher in 11. Only 10 of the lower ones were converged saddles that lead to the products, and those were at most 0.5 eV lower.", "As a test of the program alone, VASP made r²SCAN+rVV10 single points on the same structures for 1099 steps of smaller fragments without spin. Its barriers differed from our DFT code's by a mean 0.004 eV (0.6% of their mean size), and by at most 0.03."], "outcome": "The top is a saddle that was converged on DFT's forces, with a negative curvature along its mode. DFT relaxations from its two sides gave the structures before and after it. Those could stop at 0.05 eV/Å, so either may be a shelf and no true minimum.", "top_above_the_reactants_eV": {"rev-vdW-DF2": 1.21, "r²SCAN+rVV10": 1.18, "optB88-vdW": 1.28, "RPBE": 1.32, "range": "0.14 eV, 11% of their mean size (0.10 eV without RPBE)"}, "reaction_energy_eV": {"rev-vdW-DF2": 0.84, "r²SCAN+rVV10": 0.72, "optB88-vdW": 0.83, "RPBE": 0.9, "range": "0.18 eV, 22% of their mean size (0.12 eV without RPBE)", "signs": "agree"}, "rates": {"about": "By transition-state theory, at kT/h over the highest in free energy of the top and the two sides, with no tunnelling, diffusion or count of equivalent paths. Where two fragments meet, a constant is per site, and is to be multiplied by both coverages. The adsorbate's atoms vibrate harmonically on a rigid slab, with imaginary modes and those under 50 cm⁻¹ raised to that, which understates the entropy of what is loosely bound.", "°C": [200, 300, 400], "forward": {"rev-vdW-DF2_zero_point_change_to_the_top_eV": -0.07, "rev-vdW-DF2_prefactor_over_the_top_at_300_°C_per_s": "1.8e+12", "log10_rate_constant_per_s": {"rev-vdW-DF2": [0.1, 2.2, 3.8], "r²SCAN+rVV10": [0.4, 2.5, 4.0], "optB88-vdW": [-0.6, 1.6, 3.3], "RPBE": [-1.1, 1.3, 2.9], "range": [1.5, 1.2, 1.1], "range_without_RPBE": [1.0, 0.9, 0.7]}}, "backward": {"rev-vdW-DF2_zero_point_change_to_the_top_eV": 0.01, "rev-vdW-DF2_prefactor_over_the_top_at_300_°C_per_s": "5.6e+12", "log10_rate_constant_per_s": {"rev-vdW-DF2": [8.8, 9.5, 10.0], "r²SCAN+rVV10": [7.8, 8.7, 9.3], "optB88-vdW": [7.9, 8.8, 9.4], "RPBE": [8.2, 9.0, 9.6], "range": [1.0, 0.8, 0.7], "range_without_RPBE": [1.0, 0.8, 0.7]}}}, "in_rev-vdW-DF2": {"apart": {"CH2CHCH2*": "C to 1 Ni (×3)", "CH2*": "C to 1 Ni and 1 Si", "CH2CH*": "C to 1 Ni and 1 Si; C to 1 Ni"}, "along_the_path": {"before": {"eV_against_the_top_on_the_structures_mesh": -1.2, "parting_C4–C6_Å": 1.45, "bonded": "C to 1 Ni (×3)"}, "top": {"eV_against_the_top_on_the_structures_mesh": 0.0, "parting_C4–C6_Å": 2.1, "bonded": "C to 1 Ni; C to 2 Ni; C to 1 Ni and 1 Si"}, "after": {"eV_against_the_top_on_the_structures_mesh": -0.13, "parting_C4–C6_Å": 2.68, "bonded": "C to 1 Ni; C to 2 Ni; C to 1 Ni and 1 Si"}}, "at_the_top": {"bonds_to_the_slab_Å": {"C1–Ni(s)": [2.09], "C4–Ni(s)": [1.93, 2.1], "C6–Si(s)": [1.92], "C6–Ni(s)": [1.99]}, "own_bonds_Å": {"C1–H2": 1.09, "C1–H3": 1.09, "C1–C4": 1.4, "C4–H5": 1.1, "C6–H7": 1.1, "C6–H8": 1.1}, "bader_charge_e": -0.9, "bader_charges_e": {"C1": -0.13, "H2": 0.04, "H3": 0.03, "C4": -0.24, "H5": 0.04, "C6": -0.75, "H7": 0.05, "H8": 0.05}, "work_function_eV": {"clean": 4.95, "with_it": 4.54}, "d_band_centre_of_the_bonded_atoms_when_clean_eV": -1.48, "largest_move_of_a_slab_atom_Å": 0.27, "wavenumbers_cm-1": "238i 115 160 243 311 356 492 549 651 686 852 870 921 935 978 1193 1243 1324 1432 2981 2997 3009 3068 3076", "structure_Å": "C1 0.00 0.00 1.97; H2 -0.65 -0.19 2.83; H3 0.91 -0.61 1.93; C4 -0.07 1.24 1.32; H5 -0.78 1.98 1.70; C6 1.62 2.47 1.10; H7 1.11 3.23 1.71; H8 2.33 1.87 1.67; Ni(s) -0.93 -0.24 0.12; Ni(s) 0.71 1.55 -0.42; Si(s) 2.36 3.25 -0.50"}}, "run_times": ["a search for a fragment's poses with the learned potential PET-MAD (80 atoms): 705 s on 16 vCPUs (AMD EPYC).", "a search for a step's saddles with the learned potential PET-MAD (80 atoms): 1,097 s on 16 vCPUs (AMD EPYC).", "rev-vdW-DF2 search for a saddle and its ends in our DFT code, with the learned potential PET-MAD choosing the steps (80 atoms): 639 s on 16 vCPUs (AMD EPYC).", "rev-vdW-DF2 relaxation of a slab in our DFT code (72 atoms): 23 s on 16 vCPUs (AMD EPYC).", "rev-vdW-DF2 single point on a slab in our DFT code, with a search for lower electronic states, 3 runs (72 to 80 atoms): 21 to 393 s each on 16 vCPUs (AMD EPYC).", "r²SCAN+rVV10 single point on a slab in our DFT code, with a search for lower electronic states, 2 runs (72 to 80 atoms): 89 to 151 s each on 16 vCPUs (AMD EPYC).", "optB88-vdW single point on a slab in our DFT code, with a search for lower electronic states, 2 runs (72 to 80 atoms): 32 to 40 s each on 16 vCPUs (AMD EPYC).", "RPBE single point on a slab in our DFT code, with a search for lower electronic states, 2 runs (72 to 80 atoms): 26 to 38 s each on 16 vCPUs (AMD EPYC).", "searches for saddles and their ends with a learned potential, and not DFT (80 atoms): 34 s on one shared H100.", "rev-vdW-DF2 force constants of an adsorbate by finite differences in our DFT code, 2 runs (80 atoms): 360 to 432 s each on 16 vCPUs (AMD EPYC)."]}